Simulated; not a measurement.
{"formula": "Ba2ZnS3", "space_group": "Pnma", "property": "surface energy and band edges", "of": {"face": "(1 0 0)", "termination": "Ba, with S (out of ZnS) at 0.42 Å, half a plane of Ba at 1.47 Å, S at 2.09 Å, Zn (out of ZnS) at 2.49 Å and S at 3.60 Å beneath it as cut"}, "method": {"name": "r²SCAN+rVV10 on a slab, with HSE06 for the band edges that are marked so", "program": "dft", "known_error": "In our tests on ten faces, ionisation energies were on average 0.4 eV off in HSE06 and 0.8 in r²SCAN, and up to 1.1 and 1.7 too low (MgO), and seven faces' affinities 0.3 and 0.4 eV off on average, and up to 0.9 and 1.2; the surface energy is untested."}, "notes": ["The band edges are the crystal's own, and leave out the face's states in the gap.", "The cut isn't flat, but goes round some atoms.", "The cut breaks 16.7 Ba–S (3.14 to 3.34 Å) bonds per nm², for the two new faces together.", "The slab is bare and stoichiometric. A learned potential (PET-OMat) chose its cut and starting positions, from which r²SCAN+rVV10 relaxed it, with its middle held. A reconstruction may have been missed.", "The remaining notes are on the crystal's structure and ground state.", "The gap in r²SCAN+rVV10 is typically 20 to 30% too narrow, by our tests."], "caution": "Some of these results are doubtful; see the notes after them.", "structure": {"cell": {"a": 8.78, "b": 4.242, "c": 16.987}, "sites": [["Ba", "4c", 0.0808, 0.25, 0.2124], ["Ba", "4c", 0.2481, 0.25, 0.9553], ["Zn", "4c", 0.1358, 0.25, 0.6348], ["S", "4c", 0.1813, 0.25, 0.771], ["S", "4c", 0.3714, 0.25, 0.5714], ["S", "4c", 0.491, 0.25, 0.102]], "relaxed_in": "r²SCAN+rVV10", "starting_structure": "a calculated one from the Materials Project", "slab": {"atoms": 72, "thickness_A": 26.3, "surface_cell": {"a": 4.24, "b": 16.99, "gamma": 90.0}}}, "values": {"surface_energy_J_per_m2": 0.82, "ionisation_energy_eV": 2.93, "electron_affinity_eV": 0.56, "ionisation_energy_hse06_eV": 3.27, "electron_affinity_hse06_eV": 0.27, "gap_at_face_eV": 1.45, "filled_surface_states_above_valence_top_eV": 0.36, "empty_surface_states_below_conduction_bottom_eV": 0.56, "tensile_surface_stress_averaged_over_directions_N_per_m": 0.0, "outer_atoms_move_out_from_slab_middle_A": {"Ba": -0.21}}, "ground_state": {"method": "r²SCAN+rVV10", "program": "dft", "energy_above_hull_meV_per_atom": 0, "magnetic_order": "none"}, "notes_on_the_results": {"notes": ["The lowest of the face's empty states lies only 1.11 eV under the vacuum level, and so may reach well outside the face.", "Another cut of this face gives 0.86 J/m²."]}, "run_times": {"this_property": ["The learned potential PET-OMat, first guess at the structure, which DFT may not use (24 atoms): 11 s on 4 vCPUs (AMD EPYC).", "The learned potential PET-OMat, screening and relaxations of candidate slabs, 4 runs: from 70 s (at most 128 atoms, 1 face) to 7.6 min (at most 128 atoms, 14 faces) on 16 vCPUs (AMD EPYC), summing to 14 min.", "r²SCAN+rVV10 single point, 15 runs: from 9 s (24 atoms, 40 k-points) to 57 s (72 atoms, 10 k-points, cell with vacuum) on 16 vCPUs (AMD EPYC), summing to 7.2 min.", "r²SCAN+rVV10 single point, 4 runs: from 16 s (24 atoms, 30 k-points) to 33 s (48 atoms, 3 k-points, cell with vacuum) on 4 vCPUs (AMD EPYC), summing to 87 s.", "r²SCAN+rVV10 relaxation in a fixed cell, 10 runs (cell with vacuum): from 20 s (24 atoms, 8 k-points, 5 steps) to 55 s (72 atoms, 4 k-points, 6 steps) on 16 vCPUs (AMD EPYC), summing to 6.2 min.", "r²SCAN+rVV10 single point with band energies, 5 runs (cell with vacuum): from 75 s (48 atoms, 15 k-points, bands at 26 k-points) to 2.9 min (72 atoms, 10 k-points, bands at 21 k-points) on 16 vCPUs (AMD EPYC), summing to 11 min.", "r²SCAN+rVV10 single point with band energies, 2 runs (24 atoms, bands at 1 k-point): 12 s (18 k-points) and 17 s (24 k-points) on 4 vCPUs (AMD EPYC).", "HSE06 single point (24 atoms, 24 k-points): 35 s on 32 vCPUs (AMD EPYC).", "HSE06 single point, 5 runs (cell with vacuum): from 40 s (24 atoms, 6 k-points) to 2.2 min (48 atoms, 3 k-points) on 16 vCPUs (AMD EPYC), summing to 6.0 min.", "Together these used 12 vCPU-hours.", "These runs were for 5 cuts of its faces together."]}}